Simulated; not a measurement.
{"formula": "Rb3BiCl6", "space_group": "P2_1/c", "property": "spin–orbit splittings at the band edges", "method": {"name": "r²SCAN with spin–orbit coupling", "program": "dft", "known_error": "In our tests on 11 semiconductors with no atom heavier than tellurium, r²SCAN's split-off energies were typically 5% under the measured ones (in Carrier and Wei, arXiv:cond-mat/0403409), while its gaps are usually too narrow, and its spin splittings have had only one test against measurement (Sakano et al., arXiv:1205.3005)."}, "notes": ["The bands, and so the gap, were made self-consistent with spin–orbit coupling, with no atom moved.", "The crystal has an inversion, which with time reversal keeps every level twofold, so no band's spins are split.", "Coordinates of k are in the reciprocal axes of the conventional cell.", "The remaining notes are on the crystal's structure and ground state.", "Without spin–orbit coupling, the gap in r²SCAN+rVV10 of a compound of Pb, Bi or Po can be far wider than the real one, as it is in PbTe and Bi₂Te₃.", "With spin–orbit coupling a gap in r²SCAN+rVV10 is usually too narrow, so it needn't be nearer the real one than the gap without."], "values": {"r²SCAN_gap_without_the_coupling_eV": 4.58, "r²SCAN_gap_with_the_coupling_eV": 3.41, "valence_top_at": "zone-boundary point k = (0, 0.5, 0.5)", "conduction_bottom_at": "zone-boundary point k = (0.5, 0, 0)", "valence_spin_splitting_meV": 0, "valence_spin_splitting_coefficient_α_eV_Å": 0, "conduction_spin_splitting_meV": 0, "conduction_spin_splitting_coefficient_α_eV_Å": 0}, "structure": {"cell": {"a": 7.533, "b": 8.278, "c": 12.914, "beta": 122.96}, "sites": [["Rb", "2a", 0, 0, 0], ["Rb", "4e", 0.2103, 0.0832, 0.7446], ["Bi", "2d", 0.5, 0, 0.5], ["Cl", "4e", 0.1526, 0.1703, 0.4479], ["Cl", "4e", 0.2668, 0.7225, 0.4254], ["Cl", "4e", 0.403, 0.058, 0.2684]], "relaxed_in": "r²SCAN+rVV10", "starting_structure": "a calculated one from the Open Quantum Materials Database"}, "ground_state": {"method": "r²SCAN+rVV10", "program": "dft", "energy_above_hull_meV_per_atom": 20, "magnetic_order": "none"}, "notes_on_the_results": {"notes": ["Without the coupling, neither edge is a threefold level that lies clear of the other bands, so no split-off energy is given.", "The remaining notes are on the crystal's structure and ground state.", "The crystal lies 20 meV per atom above another structure of this formula, one built by analogy with a form of Rb₃TlCl₆, in space group P2_1/c too but with its atoms arranged differently."]}, "run_times": {"this_property": ["r²SCAN single point (20 atoms, 18 k-points): 20 s on 4 vCPUs (Intel Xeon).", "r²SCAN single point (20 atoms, 60 k-points): 15 s on 16 vCPUs (Intel Xeon).", "r²SCAN single point with band energies, 2 runs (20 atoms, 18 k-points): 35 s (bands at 33 k-points) and 42 s (bands at 70 k-points) on 16 vCPUs (Intel Xeon).", "r²SCAN+SOC single point with band energies (20 atoms, 18 k-points, with a search for the band edges over many further k-points): 21 s on 16 vCPUs (Intel Xeon).", "Together these used 31 vCPU-minutes."]}}